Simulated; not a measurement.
{"step": "C–H → bare C + H in a nearby bond, in a cell of charge +1", "site": "a dangling bond on C, backed by three Si", "place": "0.8 Å into the 4H-SiC from interface 2, the C face, (000-1), of 4H-SiC under SiO₂", "stack": "SiO₂ on the polar faces of 4H-SiC (model 3)", "series": ["H that leaves one passivated site, to end in a nearby bond (at H186, a dangling bond on C, backed by three Si) in a stack of SiO₂ on the polar faces of 4H-SiC (model 3), by the charge", "the step X–H → bare X + H in a nearby bond, in a cell of charge +1 (X is the site's own atom), at the dangling bonds in a stack of SiO₂ on the polar faces of 4H-SiC (model 3)"], "model": "The clean cell has 280 atoms and is 11.1 × 11.1 Å in the plane. It repeats 15 Å of 4H-SiC and 12 Å of amorphous SiO₂, with no vacuum. In the plane the 4H-SiC has r²SCAN's lattice constant (a = 3.078 Å). The film is one small, fully bonded network of about 2.2 g/cm³, which stands in for the glass. Interface 1 has 11 Si–O bonds to the film, with one C adatom on a hollow between three Si (the H3 site). Interface 2 has six C–Si and three C–O bonds to the film. The cell is one of 48 networks that were annealed by switching bonds under a model of springs, with eight H atoms on chosen sorts of site. The learned potential PET-MAD relaxed the lowest, and r²SCAN chose among eight for a low energy, a clean gap, a small field in the channel and a usual density. The cell was aged until 47 anneals and pushes with PET-MAD proposed nothing that r²SCAN put 0.01 eV lower. r²SCAN then relaxed its atoms and its period. A real interface has many local structures, and this is only one.", "method": "Plane-wave PAW DFT in our DFT code, with waves that fade out about a cutoff of 510 eV and end at 561, the one k-point (¼, ¼, ¼) and 0.01 eV of Gaussian smearing. A model of springs sketched routes for this step, with its possible partners and the sides from which they meet. A learned potential followed those, and proposed 4 routes. The meta-GGA r²SCAN took a single point at each one's top, and relaxed the ends of each, with all atoms free in a fixed lattice. It ran a climbing-image nudged elastic band of five inner images on 3 of them, and the one with about the lowest top is given, with a preference for the named bonds and for low ends. The screened hybrid HSE06 then relaxed that route's ends and band again. The values in the double range-separated hybrid HISS are single points on HSE06's structures. A charge's periodic images are removed by this study's own solution of Komsa and Pasquarello's model for layered dielectrics. A band edge is the bulk's in the same functional, lined up by the potential in its layer. Every functional's start, top and end were solved with a search for lower electronic states. This is one step at one site of one model, and another mechanism can be lower. The energies have no vibrations, tunnelling or temperature.", "known_errors": "Against 10 measured activation energies of H₂'s reaction with dangling bonds and of the H's loss, with zero-point terms, HSE06 was 0.35 eV off on average (16% of their size). That missed our marks, but beat predicting no change between like cases. The others' mean misses were: HISS 0.36 eV (17%), r²SCAN 0.39 eV (18%). At the Si and Ge of a channel, its barriers counted from H₂ in the gas were on average 0.33 eV too low (21%), and its energies to free an H atom 0.48 eV too high (18%). Some of the measured barriers count from H₂ dissolved in the oxide, which could move that first error by 0.1 eV (6%) either way. Those are all in Si, SiGe, SiC or SiO₂, and no other material's, passivant's or step's energy was checked. This stack's HSE06 barrier for holes from 4H-SiC into amorphous SiO₂, at its (0001) face, is 0.30 eV (11%) under the median of 4 laboratories' measurements, which span 1.1 eV. This stack's HSE06 barrier for electrons from the valence edge of 4H-SiC into amorphous SiO₂, at its (0001) face, is 1.05 eV (18%) under one laboratory's measurement. In 162 cases drawn at random, a wider search from another seed found a top over 0.1 eV lower in r²SCAN for 11, by up to 1.05 eV (65% of its barrier). In 124 cases, VASP's r²SCAN barrier on the same structures differed by 0.01 eV on average (0.9%).", "notes": ["In HSE06 and r²SCAN H281 ends on C14 alone, and not midway in a bond.", "In HSE06, HISS and r²SCAN the start has a hole in the stack's own bands, or on atoms further from the site. Its energy then may depend on this thin cell, so no barrier or reaction energy uses it."], "conventions": "The reaction energy is the end's less the start's. Each is this route's own local minimum, with the reactants or the products side by side, and their lowest form can lie well under it. Atoms keep their numbers in the clean stack, but for added ones and the site's own H, which follow those, and z runs across the layers. Each near atom is given in one periodic image, so a bond may cross the cell's edge. An IAO charge is an atom's charge in our DFT code's intrinsic atomic orbitals. This thin cell's gap is wider than the bulk's, so it can hold a carrier on atoms that it would leave in a thick layer.", "bonds_in_HSE06": {"broken": ["C10–H281"], "formed": ["C14–H281"]}, "reverse_barrier_eV": {"HSE06": 0.84, "HISS": 0.97, "r²SCAN": 0.79}, "eV over the neutral passivated site alone and a hole at the valence edge of 4H-SiC": {"top": {"HSE06": 3.15, "HISS": 3.1, "r²SCAN": 3.4}, "end": {"HSE06": 2.31, "HISS": 2.13, "r²SCAN": 2.61}}, "paths": {"HSE06": {"distance_along_it_angstrom": [0.0, 0.58, 1.33, 1.94, 2.63, 3.35, 4.14], "uncorrected_energy_eV": [0.0, 0.31, 1.92, 3.09, 2.4, 2.27, 2.25], "lengths_angstrom": {"C10–H281": [1.09, 1.09, 1.11, 1.53, 2.2, 2.73, 3.19], "C14–Si28": [1.86, 1.86, 1.85, 1.91, 2.01, 1.91, 1.9], "C14–H281": [3.26, 2.81, 2.17, 1.49, 1.12, 1.12, 1.12], "Si28–H281": [2.44, 2.22, 1.87, 1.65, 1.86, 2.3, 2.61]}}, "r²SCAN": {"distance_along_it_angstrom": [0.0, 0.92, 1.84, 2.36, 3.01, 3.6, 4.25], "uncorrected_energy_eV": [0.0, 0.88, 3.27, 2.68, 2.51, 2.48, 2.47], "lengths_angstrom": {"C10–H281": [1.1, 1.1, 1.55, 2.11, 2.5, 2.83, 3.22], "C14–Si28": [1.86, 1.86, 1.91, 2.01, 1.96, 1.9, 1.9], "C14–H281": [3.26, 2.47, 1.5, 1.13, 1.11, 1.12, 1.12], "Si28–H281": [2.44, 2.02, 1.65, 1.79, 2.06, 2.37, 2.63]}}}, "hydrogen's_vibrations_in_r²SCAN": {"moving_atoms_with_all_others_held": ["H281"], "harmonic_modes_per_cm": {"start": [943, 968, 2942], "top": ["1488i", 846, 1643], "end": [696, 1097, 2637]}, "zero_point_energy_to_add_eV": {"barrier": {"H": -0.146, "D": -0.104}, "reverse_barrier": {"H": -0.12, "D": -0.085}, "reaction_energy": {"H": -0.026, "D": -0.018}}}, "rates": {"about": "Estimates as (kT/h) exp(−barrier/kT), with any zero-point term above, and with no entropy or tunnelling. They are for atoms that already lie as at that end, so the supply of a reactant isn't in them. A barrier under 0.15 eV has none, nor has a path with no top between its ends, or an end that is held or that lies over a dip. The isotope ratio is from the harmonic partition functions of the modes above. An error of 0.1 eV is a factor of 18 at 125 °C, and of 6 at 400 °C.", "reverse at 125 °C": {"log10_per_second": {"HSE06": 3.8, "HISS": 2.2, "r²SCAN": 4.4}, "spread_in_decades": 2.2, "rate_over_that_with_D_for_every_moving_H": 3.0}, "reverse at 400 °C": {"log10_per_second": {"HSE06": 7.8, "HISS": 6.8, "r²SCAN": 8.1}, "spread_in_decades": 1.3, "rate_over_that_with_D_for_every_moving_H": 2.0}}, "electrons_in_HSE06": {"gap of 4H-SiC, eV": 3.13, "start": {"iao_charges": {"H281": 0.21, "C10": -0.98, "C14": -1.0, "Si28": 1.06}, "hirshfeld_spins": {"C11": 0.15, "C2": 0.15, "O255": 0.13, "O235": 0.12}}, "top": {"iao_charges": {"H281": 0.3, "C10": -0.81, "C14": -0.98, "Si28": 1.09}, "hirshfeld_spins": {"C10": 0.57}, "localised orbitals over the valence edge of 4H-SiC": [{"eV": 0.98, "spin": "down", "filling": 0.0, "largest_shares": {"C10": 0.47, "H281": 0.09}}]}, "end": {"iao_charges": {"H281": 0.27, "C10": -0.82, "C14": -0.98, "Si28": 1.04}, "hirshfeld_spins": {"C10": 0.6}, "localised orbitals over the valence edge of 4H-SiC": [{"eV": 1.67, "spin": "down", "filling": 0.0, "largest_shares": {"C10": 0.54}}]}}, "ends_in_HSE06": {"start": [{"atom": "H281", "bonds_angstrom": {"C10": 1.094}}, {"atom": "C10", "bonds_angstrom": {"H281": 1.094, "Si23": 1.868, "Si26": 1.87, "Si28": 1.879}, "bond_angles_degrees": [107.3, 107.4, 107.7, 110.7, 111.6, 111.9]}, {"atom": "C14", "bonds_angstrom": {"H188": 1.09, "Si18": 1.851, "Si25": 1.859, "Si28": 1.861}, "bond_angles_degrees": [106.9, 107.8, 108.2, 110.8, 111.1, 111.8]}, {"atom": "Si28", "bonds_angstrom": {"C14": 1.861, "C10": 1.879, "C43": 1.879, "C15": 1.916}, "bond_angles_degrees": [106.1, 108.0, 108.2, 110.9, 111.0, 112.4]}], "end": [{"atom": "H281", "bonds_angstrom": {"C14": 1.124}}, {"atom": "C10", "bonds_angstrom": {"Si28": 1.839, "Si23": 1.845, "Si26": 1.848}, "bond_angles_degrees": [113.6, 114.7, 116.7]}, {"atom": "C14", "bonds_angstrom": {"H188": 1.115, "H281": 1.124, "Si28": 1.899, "Si18": 1.927}, "bond_angles_degrees": [79.1, 89.3, 98.0, 112.0, 117.1, 130.6]}, {"atom": "Si28", "bonds_angstrom": {"C10": 1.839, "C43": 1.874, "C15": 1.898, "C14": 1.899}, "bond_angles_degrees": [105.0, 106.1, 107.1, 109.6, 111.8, 117.0]}]}, "near_atoms_in_HSE06_angstrom": {"start": {"H281": [-1.4, 0.64, -0.8], "C14": [1.57, -0.11, 0.32], "C10": [-1.42, 0.64, 0.29], "Si28": [0.3, 1.13, 0.88], "H188": [1.59, -0.09, -0.77], "Si25": [1.11, -1.83, 0.86], "Si23": [-1.88, -1.09, 0.84], "C9": [-0.59, -2.31, 0.21], "O228": [0.28, -1.28, -2.34], "Si210": [-0.7, -2.34, -1.65], "O266": [1.22, 1.05, -2.54], "C43": [0.29, 1.14, 2.76], "C15": [0.78, 2.9, 0.34], "Si18": [3.26, 0.37, 0.91], "Si26": [-2.71, 1.87, 0.84], "O245": [-0.99, 2.41, -2.3], "C40": [1.13, -1.84, 2.75], "C38": [-1.87, -1.09, 2.73], "Si207": [0.8, -0.23, -3.42], "O222": [1.1, 3.19, -1.04], "C13": [2.4, -3.07, 0.27], "O280": [-3.36, 0.18, -2.07], "H187": [2.43, -3.04, -0.83], "C12": [-2.22, 3.58, 0.21], "C4": [3.7, 2.1, 0.32], "Si57": [-1.01, 2.36, 3.39], "C41": [-2.72, 1.87, 2.73], "C33": [3.27, 0.38, 2.78], "Si202": [-2.06, 3.46, -1.64], "C3": [4.53, -0.87, 0.28]}, "top, those over 0.1 Å from the start": {"H281": [0.0, 0.0, 0.0], "C14": [1.46, -0.1, 0.27], "C10": [-1.34, 0.6, 0.43], "Si28": [0.35, 1.29, 0.97]}, "end, those over 0.1 Å from the start": {"H281": [1.24, -0.74, -0.59], "C14": [1.56, -0.01, 0.21], "C10": [-1.45, 0.64, 0.44], "H188": [1.83, 0.56, -0.71], "Si25": [1.09, -1.93, 0.9], "O228": [0.34, -1.28, -2.26]}}, "other_routes_in_r²SCAN": ["Its top lies 0.04 eV over the given one's.", "Its top lies 0.08 eV over the given one's."], "run_times": ["r²SCAN relaxation in our DFT code (280 atoms): 40 s on 16 vCPUs (AMD EPYC).", "r²SCAN single point with a search for lower states in our DFT code (280 atoms): 90 s on 16 vCPUs (AMD EPYC).", "sketches of the reaction's routes from a model of springs: 3 s on 2 vCPUs (Intel Xeon).", "searches for saddles and their ends with a learned potential, and not DFT (280 atoms): 37 s on one shared H100.", "r²SCAN single point in our DFT code, 4 runs (280 atoms): 69 to 128 s each on 16 vCPUs (AMD EPYC 9R45, Intel Xeon 6975P-C).", "r²SCAN relaxation of a reaction's end in our DFT code, 8 runs (280 atoms): 243 to 503 s each on 16 vCPUs (Intel Xeon).", "r²SCAN elastic band in our DFT code, 3 runs (280 atoms): 70 to 81 s each on one H100.", "r²SCAN single point with a search for lower states in our DFT code, 3 runs (280 atoms): 12 to 14 s each on one H100.", "HSE06 relaxation in our DFT code (280 atoms): 263 s on 16 vCPUs (AMD EPYC).", "HSE06 single point with a search for lower states in our DFT code (280 atoms): 31 s on one H200.", "HSE06 relaxation of a reaction's end in our DFT code, 2 runs (280 atoms): 22 to 30 s each on one H100.", "HSE06 elastic band in our DFT code (280 atoms): 273 s on one H100.", "HSE06 single point with a search for lower states in our DFT code, 3 runs (280 atoms): 36 to 50 s each on one H100.", "HISS single point with a search for lower states in our DFT code, 3 runs (280 atoms): 44 to 48 s each on one H100.", "HISS single point with a search for lower states in our DFT code (280 atoms): 70 s on one H200.", "r²SCAN displacements of hydrogen in our DFT code, 3 runs (280 atoms): 220 to 840 s each on 16 vCPUs (AMD EPYC, Intel Xeon)."]}